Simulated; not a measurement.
{"material": "C2/m Nb₂Se(001) on P4/mbm Mo₃B₂(100)", "family": "joints between two conductors", "design": {"substrate": "Mo3B2", "film": "Nb2Se", "fit": 1}, "method": "One abrupt interface between two stoichiometric slabs in vacuum, at 0 K, with the film strained to the substrate. Indices are on the axes of each space group's standard setting. Each crystal was relaxed beforehand in r²SCAN+rVV10 in VASP. The learned potential PET-MAD ranked its faces and endings, and with D3 chose the arrangement, and but for magnetic metals and some other magnets set the film's thinning and inner displacements and each slab's far face, which DFT holds as they are. r²SCAN+rVV10 in our DFT code (PAW, 480 eV, dipole correction) relaxed up to 6 Å on each side of the interface, and the same atoms of each slab alone, for up to three pairs of endings. The values are those of the pair with the highest work of separation less the cost of its two cuts, which is the potential's less what the bare slabs gain in DFT.", "check_against_measurements": {"summary": "The works were compared with published values for 30 pairs. The 6 pairs of solid elements, whose values rest on estimated surface energies, were 0.27 J/m² off (root mean square), but the 24 of a metal on a carbide, nitride or boride, mostly measured as liquid drops and then raised by 28% (the median by which the solid metals' calculated surface energies exceed their liquids' measured surface tensions), were 1.3 J/m² too high on average, and their differences hardly beat predicting none (1.15 against 1.26 J/m²). The work functions of 41 faces, nearly all of elements, were 0.31 eV off, and 0.11 eV too low on average. Works between other compounds, and the distance, are unchecked. About a fifth of the library was added after this comparison: most of its magnets, ordered alloys and semimetals, every crystal of over 24 atoms, and those with Pr, Nd or a noble gas.", "properties": {"work of separation": {"bar": "missed, with an error in a change of 1.18 J/m², against a bar of 0.45 and 1.44 for predicting no change", "least_change_taken_as_resolved": "1.45 J/m²"}, "contact potential": {"bar": "missed, with an error in a change of 0.41 eV, against a bar of 0.30 and 0.82 for predicting no change", "least_change_taken_as_resolved": "0.45 eV"}}}, "warnings": ["Nothing tests how far the two crystals would react in time, or whether this interface could be grown. Other faces, endings or oxygen contents can give very different values."], "substrate": {"formula": "Mo3B2", "space_group": "P4/mbm", "lattice_lengths_A": [6.01, 6.01, 3.142], "face": "(100)", "cells_in_the_ending": 1, "outer_planes_before_relaxing": "Mo, B at 0.4 Å, Mo at 1.0 Å, B at 1.7 Å", "on_the_relaxed_bare_face": "each element's outermost atom lies at a depth of 0.0 Å for Mo and 0.3 Å for B", "bare_work_function_eV": 4.57}, "film": {"formula": "Nb2Se", "space_group": "C2/m", "lattice_lengths_A": [13.995, 3.426, 9.312], "face": "(001)", "cells_in_the_ending": 1, "outer_planes_before_relaxing": "NbSe, Se at 0.6 Å, Nb₂ at 2.3 Å, Nb at 2.6 Å", "on_the_relaxed_bare_face": "each element's outermost atom lies at a depth of 0.0 Å for Se and 0.2 Å for Nb", "note": "The lattice lengths are the unstrained crystal's, and the bare levels the strained film's.", "bare_work_function_eV": 3.64}, "fit": "4 cells of Nb₂Se(001) on 5 of Mo₃B₂(100), with [010] along [01-1], in 94.4 Å² and 196 atoms; the film is strained by +1.0% and −2.5% in the plane and +0.9% along its normal", "values": {"work_of_separation_J_per_m2": 2.39, "shortest_distance_across_A": 2.33, "contact_potential_eV": -0.93}, "standard_errors": {"work_of_separation_J_per_m2": 0.09, "contact_potential_eV": 0.36, "shortest_distance_across_A": 0.02}, "definitions": {"work_of_separation_J_per_m2": "The energy to part the interface into two relaxed slabs, with the film still strained.", "shortest_distance_across_A": "The shortest distance between an atom of the substrate and one of the film.", "contact_potential_eV": "The film's work function less the substrate's, on the bare faces that join.", "standard_errors": "Rough allowances for tied endings, a field in a slab, charge in r²SCAN's bands or a semimetal's gap on the k-mesh. They aren't statistical, and leave out the method's own error."}, "search": ["the learned potential PET-MAD, with D3's dispersion, relaxed 48 placings of 3 pairs of endings, and has a work of separation of 2.60 J/m² for this one", "Mo₃B₂ ends, before relaxing and in one cell of its face, in Mo, B at 0.4 Å, Mo at 1.0 Å, B at 1.7 Å", "Nb₂Se ends, before relaxing and in one cell of its face, in NbSe, Se at 0.6 Å, Nb₂ at 2.3 Å, Nb at 2.6 Å"], "other_endings": ["in the same DFT with Mo₃B₂ ending in Mo, B at 0.7 Å, Mo at 1.0 Å, Mo at 2.0 Å, which ranks 0.08 J/m² behind: contact potential −0.22 eV and work of separation 2.57 J/m², with a bare work function of 3.86 eV for Mo₃B₂ and Nb–B nearest across (its joined cell's furthest atom, of Nb, moved 1.11 Å)", "in the same DFT with Mo₃B₂ ending in B, Mo at 0.4 Å, Mo at 1.3 Å, B at 1.7 Å, which ranks 0.47 J/m² behind: contact potential −1.03 eV and work of separation 2.19 J/m², with a bare work function of 4.67 eV for Mo₃B₂ and Nb–B nearest across (its joined cell's furthest atom, of Nb, moved 1.10 Å)", "another pair of endings ties with the first, in this ranking or in the potential's alone, so its values could have come first"], "bonding": "shortest distance across 2.33 Å (Nb–B, the film's atom first); contacts within 1.17 times their covalent radii and 0.7 Å of both atoms' shortest: Nb–B 4.2 per nm² at 2.33–2.67 Å, Nb–Mo 9.5 per nm² at 2.56–3.24 Å, Se–Mo 10.6 per nm² at 2.60–3.19 Å", "structure": {"cell_A": [[3.142, 6.01, 0.0], [-12.568, 6.01, 0.0], [0.0, 0.0, 43.2]], "symbols": "Mo B Mo B Mo Mo B Mo B Mo Mo B Mo B Mo Mo B Mo B Mo Mo B Mo B Mo Mo B Mo B Mo Mo B Mo B Mo Mo B Mo B Mo Mo B Mo B Mo Mo B Mo B Mo Mo B Mo B Mo Mo B Mo B Mo Mo B Mo B Mo Mo B Mo B Mo Mo B Mo B Mo Mo B Mo B Mo Mo B Mo B Mo Mo B Mo B Mo Mo B Mo B Mo Mo B Mo B Mo Nb Se Se Nb Nb Nb Nb Nb Nb Se Se Nb Nb Se Se Nb Nb Nb Nb Nb Nb Se Se Nb Nb Se Se Nb Nb Nb Nb Nb Nb Se Se Nb Nb Se Se Nb Nb Nb Nb Nb Nb Se Se Nb Nb Se Se Nb Nb Nb Nb Nb Nb Se Se Nb Nb Se Se Nb Nb Nb Nb Nb Nb Se Se Nb Nb Se Se Nb Nb Nb Nb Nb Nb Se Se Nb Nb Se Se Nb Nb Nb Nb Nb Nb Se Se Nb", "substrate_atoms": 100, "positions_from_the_learned_potential_A": [[-7.85, 6.93, 7.12], [-9.43, 11.41, 7.47], [-9.42, 9.02, 7.88], [-9.43, 6.7, 8.7], [-7.86, 10.95, 9.05], [-7.86, 8.0, 9.88], [-9.43, 9.68, 10.28], [-9.43, 6.01, 10.99], [-9.43, 8.34, 11.62], [-7.86, 10.05, 12.0], [-7.85, 7.04, 12.91], [-9.41, 11.35, 13.29], [-9.42, 9.02, 13.92], [-9.42, 6.66, 14.64], [-7.86, 11.02, 15.02], [-7.87, 7.97, 15.83], [-9.43, 9.73, 16.23], [-9.39, 6.06, 17.08], [-9.43, 8.39, 17.46], [-7.88, 10.06, 17.81], [-4.71, 6.93, 7.12], [-9.43, 5.4, 7.47], [-6.28, 9.02, 7.88], [-6.28, 6.7, 8.7], [-7.86, 4.94, 9.05], [-4.71, 8.0, 9.88], [-6.29, 9.68, 10.28], [-6.28, 6.01, 10.99], [-6.28, 8.34, 11.62], [-7.86, 4.04, 12.0], [-4.72, 7.05, 12.92], [-9.42, 5.33, 13.31], [-6.28, 9.01, 13.95], [-6.29, 6.66, 14.66], [-7.85, 5.0, 15.07], [-4.74, 7.91, 15.9], [-6.29, 9.7, 16.24], [-6.34, 6.01, 17.12], [-6.39, 8.35, 17.47], [-7.87, 3.85, 17.87], [-1.57, 6.93, 7.12], [-6.28, 5.4, 7.47], [-6.28, 3.01, 7.88], [-3.14, 6.7, 8.7], [-4.71, 4.94, 9.05], [-1.57, 8.0, 9.88], [-6.29, 3.67, 10.28], [-3.14, 6.01, 10.99], [-3.14, 8.34, 11.62], [-4.71, 4.04, 12.0], [-1.58, 7.05, 12.91], [-6.28, 5.32, 13.33], [-3.15, 9.0, 13.96], [-3.15, 6.67, 14.67], [-4.71, 4.99, 15.07], [-1.57, 7.94, 15.88], [-6.28, 3.68, 16.26], [-3.15, 6.03, 17.12], [-3.14, 8.31, 17.45], [-4.73, 3.82, 17.92], [-11.0, 6.93, 7.12], [-0.0, 5.4, 7.47], [0.0, 3.01, 7.88], [0.0, 0.69, 8.7], [1.57, 4.94, 9.05], [-11.0, 8.0, 9.88], [-0.0, 3.67, 10.28], [-9.43, 12.02, 10.99], [0.0, 2.33, 11.62], [1.57, 4.04, 12.0], [-10.99, 7.05, 12.9], [-0.01, 5.33, 13.29], [0.0, 3.0, 13.9], [0.01, 0.68, 14.63], [1.61, 4.99, 14.97], [-10.97, 7.94, 15.84], [0.04, 3.7, 16.12], [-0.05, 0.08, 17.01], [0.02, 2.37, 17.34], [1.5, 3.98, 17.8], [-1.57, 0.92, 7.12], [-3.14, 5.4, 7.47], [-3.14, 3.01, 7.88], [0.0, 6.7, 8.7], [-1.57, 4.94, 9.05], [-1.57, 1.99, 9.88], [-3.14, 3.67, 10.28], [0.0, 6.01, 10.99], [-3.14, 2.33, 11.62], [-1.57, 4.04, 12.0], [-1.57, 1.04, 12.9], [-3.16, 5.33, 13.32], [-3.16, 3.01, 13.95], [-0.01, 6.67, 14.6], [-1.59, 5.0, 15.0], [-1.59, 1.95, 15.83], [-3.16, 3.67, 16.29], [0.05, 6.01, 16.92], [-3.08, 2.25, 17.63], [-1.48, 3.96, 17.75], [-8.39, 6.17, 35.87], [-10.95, 5.56, 36.08], [-7.37, 3.77, 35.7], [-10.84, 7.37, 34.03], [-9.45, 4.81, 33.8], [-6.61, 5.31, 33.63], [-11.53, 5.81, 31.68], [-8.74, 6.34, 31.49], [-7.37, 3.81, 31.28], [-10.76, 7.36, 29.68], [-7.2, 5.57, 29.27], [-9.77, 4.97, 29.1], [-8.03, 6.01, 26.81], [-10.6, 5.41, 26.64], [-7.03, 3.63, 26.24], [-10.43, 7.17, 24.63], [-9.06, 4.65, 24.42], [-6.26, 5.16, 24.24], [-11.15, 5.65, 22.28], [-8.34, 6.24, 22.1], [-6.98, 3.68, 21.95], [-10.48, 7.25, 20.3], [-6.75, 5.48, 19.77], [-9.38, 4.93, 19.91], [-2.89, 1.66, 35.87], [-2.31, 7.06, 36.08], [1.27, 5.27, 35.7], [-5.34, 2.86, 34.03], [-0.81, 6.31, 33.8], [-1.11, 0.8, 33.63], [-2.88, 7.31, 31.68], [-3.25, 1.83, 31.49], [1.28, 5.31, 31.28], [-5.26, 2.85, 29.68], [-1.7, 1.07, 29.27], [-1.12, 6.47, 29.1], [-2.53, 1.51, 26.81], [-1.96, 6.91, 26.64], [1.61, 5.13, 26.24], [-4.93, 2.66, 24.63], [-0.42, 6.15, 24.42], [-0.76, 0.64, 24.24], [-2.53, 7.15, 22.24], [-2.88, 1.65, 22.17], [1.65, 5.16, 21.9], [-5.01, 2.74, 20.29], [-1.19, 0.79, 19.83], [-0.68, 6.55, 19.44], [-6.82, 9.17, 35.87], [-9.38, 8.56, 36.08], [-5.8, 6.77, 35.7], [-9.27, 10.37, 34.03], [-7.88, 7.81, 33.8], [-5.04, 8.31, 33.63], [-9.95, 8.81, 31.68], [-7.17, 9.34, 31.49], [-5.79, 6.82, 31.28], [-9.19, 10.36, 29.68], [-5.63, 8.58, 29.27], [-8.19, 7.98, 29.1], [-6.46, 9.02, 26.81], [-9.03, 8.41, 26.64], [-5.46, 6.63, 26.24], [-8.86, 10.17, 24.63], [-7.49, 7.65, 24.42], [-4.69, 8.17, 24.24], [-9.58, 8.67, 22.26], [-6.79, 9.17, 22.14], [-5.36, 6.63, 21.89], [-8.73, 10.12, 20.26], [-5.24, 8.48, 20.04], [-8.05, 7.64, 19.17], [-1.32, 4.66, 35.87], [-3.88, 4.06, 36.08], [-0.3, 2.26, 35.7], [-3.77, 5.87, 34.03], [-2.38, 3.3, 33.8], [0.46, 3.8, 33.63], [-4.46, 4.31, 31.68], [-1.67, 4.83, 31.49], [-0.3, 2.31, 31.28], [-3.69, 5.85, 29.68], [-0.13, 4.07, 29.27], [-2.7, 3.47, 29.1], [-0.96, 4.51, 26.81], [-3.53, 3.91, 26.64], [0.04, 2.12, 26.24], [-3.36, 5.67, 24.63], [-1.99, 3.14, 24.42], [0.8, 3.65, 24.24], [-4.06, 4.19, 22.26], [-1.3, 4.72, 22.15], [0.03, 2.14, 21.9], [-3.22, 5.67, 20.11], [0.11, 3.98, 19.97], [-2.44, 3.05, 19.92]], "relaxed_positions_A": [[-7.85, 6.93, 7.12], [-9.43, 11.41, 7.47], [-9.42, 9.02, 7.88], [-9.43, 6.7, 8.7], [-7.86, 10.95, 9.05], [-7.86, 8.0, 9.88], [-9.43, 9.68, 10.28], [-9.43, 6.01, 10.99], [-9.43, 8.34, 11.62], [-7.86, 10.05, 12.0], [-7.85, 7.04, 12.9], [-9.41, 11.35, 13.29], [-9.42, 9.03, 13.94], [-9.43, 6.66, 14.63], [-7.85, 11.02, 15.03], [-7.87, 7.95, 15.84], [-9.43, 9.72, 16.24], [-9.37, 6.08, 17.13], [-9.44, 8.39, 17.47], [-7.87, 10.05, 17.83], [-4.71, 6.93, 7.12], [-9.43, 5.4, 7.47], [-6.28, 9.02, 7.88], [-6.28, 6.7, 8.7], [-7.86, 4.94, 9.05], [-4.71, 8.0, 9.88], [-6.29, 9.68, 10.28], [-6.28, 6.01, 10.99], [-6.28, 8.34, 11.62], [-7.86, 4.04, 12.0], [-4.72, 7.04, 12.91], [-9.42, 5.32, 13.32], [-6.28, 9.02, 13.96], [-6.29, 6.66, 14.65], [-7.86, 5.0, 15.08], [-4.74, 7.9, 15.9], [-6.29, 9.7, 16.26], [-6.36, 6.02, 17.15], [-6.38, 8.34, 17.48], [-7.9, 3.84, 17.89], [-1.57, 6.93, 7.12], [-6.28, 5.4, 7.47], [-6.28, 3.01, 7.88], [-3.14, 6.7, 8.7], [-4.71, 4.94, 9.05], [-1.57, 8.0, 9.88], [-6.29, 3.67, 10.28], [-3.14, 6.01, 10.99], [-3.14, 8.34, 11.62], [-4.71, 4.04, 12.0], [-1.58, 7.06, 12.89], [-6.29, 5.32, 13.33], [-3.14, 9.01, 13.97], [-3.15, 6.67, 14.66], [-4.72, 5.0, 15.07], [-1.57, 7.9, 15.86], [-6.28, 3.68, 16.27], [-3.16, 6.06, 17.17], [-3.14, 8.32, 17.45], [-4.73, 3.82, 17.92], [-11.0, 6.93, 7.12], [-0.0, 5.4, 7.47], [0.0, 3.01, 7.88], [0.0, 0.69, 8.7], [1.57, 4.94, 9.05], [-11.0, 8.0, 9.88], [-0.0, 3.67, 10.28], [-9.43, 12.02, 10.99], [0.0, 2.33, 11.62], [1.57, 4.04, 12.0], [-10.99, 7.06, 12.88], [-0.01, 5.33, 13.29], [-0.0, 3.0, 13.92], [0.01, 0.67, 14.63], [1.59, 4.99, 14.98], [-10.98, 7.92, 15.85], [0.02, 3.69, 16.14], [-0.03, 0.09, 17.04], [0.0, 2.36, 17.38], [1.49, 4.0, 17.79], [-1.57, 0.92, 7.12], [-3.14, 5.4, 7.47], [-3.14, 3.01, 7.88], [0.0, 6.7, 8.7], [-1.57, 4.94, 9.05], [-1.57, 1.99, 9.88], [-3.14, 3.67, 10.28], [0.0, 6.01, 10.99], [-3.14, 2.33, 11.62], [-1.57, 4.04, 12.0], [-1.57, 1.04, 12.89], [-3.16, 5.33, 13.32], [-3.16, 3.01, 13.97], [-0.01, 6.67, 14.61], [-1.6, 5.0, 15.0], [-1.59, 1.92, 15.83], [-3.17, 3.67, 16.3], [0.04, 6.03, 16.97], [-3.08, 2.27, 17.62], [-1.5, 3.96, 17.77], [-8.37, 6.17, 35.92], [-10.93, 5.57, 36.13], [-7.35, 3.77, 35.75], [-10.82, 7.37, 34.08], [-9.44, 4.81, 33.85], [-6.6, 5.31, 33.68], [-11.51, 5.82, 31.73], [-8.73, 6.34, 31.54], [-7.35, 3.82, 31.33], [-10.75, 7.36, 29.73], [-7.19, 5.58, 29.32], [-9.75, 4.98, 29.15], [-8.01, 6.02, 26.86], [-10.58, 5.42, 26.69], [-7.02, 3.63, 26.29], [-10.42, 7.18, 24.68], [-9.04, 4.65, 24.47], [-6.24, 5.16, 24.29], [-11.13, 5.64, 22.34], [-8.31, 6.24, 22.16], [-6.95, 3.69, 22.02], [-10.47, 7.28, 20.38], [-6.75, 5.49, 19.79], [-9.4, 4.96, 19.93], [-2.87, 1.67, 35.92], [-2.29, 7.07, 36.13], [1.29, 5.28, 35.75], [-5.33, 2.87, 34.08], [-0.8, 6.32, 33.85], [-1.1, 0.81, 33.68], [-2.87, 7.32, 31.73], [-3.23, 1.83, 31.54], [1.29, 5.32, 31.33], [-5.25, 2.86, 29.73], [-1.69, 1.07, 29.32], [-1.11, 6.48, 29.15], [-2.52, 1.51, 26.86], [-1.94, 6.92, 26.69], [1.62, 5.14, 26.29], [-4.92, 2.67, 24.68], [-0.4, 6.15, 24.47], [-0.76, 0.66, 24.29], [-2.51, 7.11, 22.23], [-2.86, 1.63, 22.23], [1.67, 5.14, 21.96], [-5.02, 2.76, 20.3], [-1.19, 0.8, 19.85], [-0.63, 6.54, 19.52], [-6.8, 9.18, 35.92], [-9.36, 8.57, 36.13], [-5.78, 6.78, 35.75], [-9.25, 10.38, 34.08], [-7.87, 7.82, 33.85], [-5.02, 8.32, 33.68], [-9.94, 8.82, 31.73], [-7.16, 9.35, 31.54], [-5.78, 6.82, 31.33], [-9.18, 10.37, 29.73], [-5.61, 8.59, 29.32], [-8.18, 7.98, 29.15], [-6.44, 9.03, 26.86], [-9.01, 8.42, 26.69], [-5.45, 6.64, 26.29], [-8.84, 10.18, 24.68], [-7.47, 7.66, 24.47], [-4.68, 8.17, 24.29], [-9.55, 8.68, 22.34], [-6.78, 9.19, 22.19], [-5.36, 6.66, 21.98], [-8.75, 10.13, 20.31], [-5.26, 8.51, 20.11], [-8.05, 7.65, 19.18], [-1.3, 4.67, 35.92], [-3.86, 4.06, 36.13], [-0.28, 2.27, 35.75], [-3.75, 5.87, 34.08], [-2.37, 3.31, 33.85], [0.47, 3.81, 33.68], [-4.44, 4.31, 31.73], [-1.66, 4.84, 31.54], [-0.28, 2.32, 31.33], [-3.68, 5.86, 29.73], [-0.12, 4.08, 29.32], [-2.68, 3.47, 29.15], [-0.94, 4.52, 26.86], [-3.51, 3.91, 26.69], [0.05, 2.13, 26.29], [-3.35, 5.67, 24.68], [-1.97, 3.15, 24.47], [0.81, 3.67, 24.3], [-4.01, 4.21, 22.27], [-1.28, 4.7, 22.21], [0.05, 2.14, 21.98], [-3.23, 5.68, 20.02], [0.1, 3.95, 20.0], [-2.44, 3.06, 19.97]], "largest_force_eV_per_A": 0.039}, "run_times": ["structure search with the learned potential PET-MAD and D3 (196 atoms): 449 s on 16 vCPUs (AMD EPYC).", "r²SCAN+rVV10 relaxation of a slab in our DFT code, 7 runs (96 to 196 atoms): 94 to 1,358 s each on 16 vCPUs (AMD EPYC, Intel Xeon).", "r²SCAN+rVV10 single point of a slab in our DFT code, 3 runs (196 atoms): 242 to 289 s each on 60 vCPUs (AMD EPYC, Intel Xeon).", "r²SCAN+rVV10 single point of a slab in our DFT code, 4 runs (96 to 100 atoms): 87 to 175 s each on 16 vCPUs (AMD EPYC, Intel Xeon)."]}